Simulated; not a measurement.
{"formula": "CaGaNpCl6", "space_group": "P-31c", "property": "electric field gradients and quadrupole couplings", "method": {"name": "r²SCAN+U (U = 1 eV on Np)", "program": "dft", "known_error": "In our tests on 74 crystals, none a known magnet or with a U, 83 quadrupole couplings lay typically 10% from the measured ones, but small ones can be far off, and in four salts with nearly degenerate d orbitals Fe's Mössbauer splittings were mostly 1.6 to 3 times too large."}, "notes": ["The gradients are for atoms at rest. Vzz is the tensor's principal value of largest size. A coupling is the size of eQVzz/h, for the isotope's tabulated quadrupole moment Q (Stone, IAEA, INDC(NDS)-0833, 2021).", "Spin–orbit coupling is left out, which can move the gradients at and beside Np. In our tests it moved some heavy elements' by next to nothing, and Bi's in Bi₂Se₃ by over half.", "The gradients are those of the magnetic state, whose order, uneven filling of the orbitals or slight distortion can give a site a gradient or an asymmetry that the structure's symmetry forbids. Where it makes a site's atoms differ, the largest is given. An NQR line leaves out the hyperfine field of that order, which would split it.", "The remaining notes are on the crystal's structure and ground state.", "The ground state's moments on neptunium are the spins alone, without the orbital moments that spin–orbit coupling brings. The real moments on neptunium, and their order, may be quite different, or they may vanish.", "With spin–orbit coupling a gap in r²SCAN+U is usually too narrow, so it needn't be nearer the real one than the gap without.", "r²SCAN+U can choose the wrong magnetic order, or give one to a crystal that really has none."], "caution": "The crystal's structure or ground state is in some doubt; see the notes after the results.", "values": {"sites": {"Ca": {"Vzz_1e21_V_per_m2": 0.71, "asymmetry": 0.0, "isotope": "43Ca", "quadrupole_coupling_size_MHz": 0.702, "highest_NQR_line_MHz": 0.15}, "Ga": {"Vzz_1e21_V_per_m2": 0.26, "asymmetry": 0.0, "isotope": "69Ga", "quadrupole_coupling_size_MHz": 1.06, "highest_NQR_line_MHz": 0.529}, "Np": {"Vzz_1e21_V_per_m2": null}, "Cl": {"Vzz_1e21_V_per_m2": -3.96, "asymmetry": 0.53, "Vzz_axis": "at 80° to its shortest bond (to Ca)", "isotope": "35Cl", "quadrupole_coupling_size_MHz": 7.83, "highest_NQR_line_MHz": 4.1}}}, "structure": {"cell": {"a": 7.202, "c": 12.483}, "sites": [["Ca", "2c", "1/3", "2/3", 0.25], ["Ga", "2b", 0, 0, 0], ["Np", "2d", "2/3", "1/3", 0.25], ["Cl", "12i", -0.0028, 0.3556, 0.6315]], "relaxed_in": "r²SCAN+U (U = 1 eV on Np)", "starting_structure": "a calculated one from the Alexandria database"}, "ground_state": {"method": "r²SCAN+U", "program": "dft", "energy_above_hull_meV_per_atom": 96, "magnetic_order": "ferromagnetic", "kind_of_order_is_decided_in_this_method": false}, "notes_on_the_results": {"notes": ["In 10²¹ V/m², Vzz comes out as +16.4 (asymmetry 0.00) at Np. That isn't given as a value, since the f shell may be partly filled, and this calculation can't be relied on for which of its orbitals are filled.", "By Löwdin's projections, Cl's p orbital along the axis of Vzz holds 1.88 electrons, and the two across it 1.79 each on average. These counts move charge from anions to cations, so they compare only between sites with like neighbours, and to about 0.03 electron. In our tests an imbalance of under 0.2 electron followed the gradient poorly.", "The remaining notes are on the crystal's structure and ground state.", "The magnetic order is undecided, since the lowest states are too close to rank with confidence. The spins lie 7.2 Å or more apart and hardly couple, so they would be paramagnetic at all but the lowest temperatures.", "The electrons with a U may settle in several states, and this is the lowest that a search found in this cell."]}, "run_times": {"this_property": ["r²SCAN+U single point with electric field gradients (18 atoms, 75 k-points, spin-polarised): 88 s on 16 vCPUs (Intel Xeon).", "r²SCAN+U single point (18 atoms, 75 k-points, spin-polarised): 27 s on 16 vCPUs (Intel Xeon).", "Together these used 31 vCPU-minutes."]}}